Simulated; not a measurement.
{"formula": "Y2Pd2O5", "space_group": "P4_2/m", "property": "band gap", "method": {"name": "HSE06, without phonons or spin–orbit coupling, but for the values that name the coupling", "program": "dft", "known_error": "We have no test on such crystals, and in our tests on nine compounds of Pd, Pt or Ir without moments, none an oxide, fluoride or chloride, HSE06 missed the measured gap by 0.3 eV on average, either way."}, "notes": ["If this gap lies between the filled and the empty d levels of Pd, excitations within that shell can absorb light far below it."], "structure": {"cell": {"a": 6.405, "c": 5.465}, "sites": [["Y", "4j", 0.1028, 0.2557, 0], ["Pd", "4j", 0.4046, 0.703, 0], ["O", "2e", 0, 0, 0.25], ["O", "8k", 0.1891, 0.6064, 0.2415]], "relaxed_in": "r²SCAN", "starting_structure": "a guess, made by putting other elements into another crystal's structure, and relaxing or resizing it with learned potentials"}, "values": {"band_gap_eV": 2.99, "gap_type": "indirect", "valence_top_at": "X", "conduction_bottom_at": "Γ", "least_direct_gap_eV": 3.16, "least_direct_gap_at": "Γ", "band_gap_with_spin_orbit_eV": 2.98}, "ground_state": {"method": "r²SCAN", "program": "dft", "energy_above_hull_meV_per_atom": 3, "band_gap_eV": 1.56, "magnetic_order": "none"}, "notes_on_the_results": {"notes": ["The gap with spin–orbit coupling is HSE06's, less the 0.01 eV that the coupling takes from the gap in r²SCAN on this structure."]}, "run_times": {"this_property": ["HSE06 single point with band energies (18 atoms, 54 k-points, bands at 4 k-points): 35 s on 16 vCPUs (AMD EPYC).", "r²SCAN+SOC single point with band energies (18 atoms, 48 k-points, with a search for the band edges over many further k-points): 12 s on 16 vCPUs (AMD EPYC).", "Together these used 13 vCPU-minutes.", "Of these, the runs added for a study of the band edges with spin–orbit coupling (methods run: r²SCAN+SOC) used 3.2 vCPU-minutes.", "A calculation may also rest on runs that weren't added for it."]}}